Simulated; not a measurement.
{"formula": "Mg2C", "space_group": "Fm-3m", "property": "refractive index and optical absorption", "method": {"name": "r²SCAN by independent particles, moved to HSE06's gap, without excitons, local fields, phonons or spin–orbit coupling", "program": "dft", "known_error": "In our tests on 54 crystals with direct gaps over 1.2 eV, it missed the refractive index measured below the gap by 3% on average, while Abbe numbers were about a quarter too high, and absorption near the edge was often only half the measured."}, "notes": ["The onsets share the error of HSE06's gap. In our tests on 150 semiconductors to which it gave 1 to 4 eV, HSE06 missed the measured gap by 0.3 eV on average, and was up to about 1 eV too narrow in ionic ones.", "The remaining notes are on the crystal's structure and ground state.", "The gap in r²SCAN is typically 20 to 30% too narrow, by our tests."], "caution": "Some of these results are doubtful; see the notes after them.", "values": {"refractive_index_at_long_wavelengths": 2.71, "electronic_permittivity": 7.32, "refractive_index_at_589_nm": 2.99, "abbe_number": null, "onset_of_direct_absorption_at_1_per_μm_eV": 2.33, "onset_above_band_gap_eV": 0.94, "onset_of_direct_absorption_at_10_per_μm_eV": 3.07, "direct_absorption_at_589_nm_per_μm": 0, "efficiency_of_an_ideal_solar_cell_0.5_μm_thick_by_direct_absorption_percent": 8.1}, "structure": {"cell": {"a": 5.422}, "sites": [["Mg", "8c", 0.25, 0.25, 0.25], ["C", "4a", 0, 0, 0]], "relaxed_in": "r²SCAN", "starting_structure": "a calculated one from the Materials Cloud three-dimensional crystals database, as copied in the data set Massive Atomic Diversity"}, "ground_state": {"method": "r²SCAN", "program": "dft", "energy_above_hull_meV_per_atom": 161, "magnetic_order": "none"}, "notes_on_the_results": {"notes": ["Every transition is moved up by 0.35 eV, which makes the least direct gap 2.31 eV, as in HSE06. The band gap in HSE06 is 1.40 eV, and without phonons nothing is absorbed between the two.", "The transition across r²SCAN's least direct gap, at Γ, is allowed: its Kane energy 2|p|²/m is 11 eV, as a mean over polarisations. That is summed over the 3 transitions within about 0.03 eV of the lowest.", "Up to 9 eV, the mean ε₂, smoothed, has peaks of 16 at 4.9 eV and 10 at 7.3 eV.", "The index rises by 0.2755 from 656 to 486 nm, for an Abbe number of 7.2, which doesn't count, since the crystal absorbs at or near those wavelengths.", "Sunlight (AM1.5G) offers 33.0 mA/cm² above the band gap of 1.40 eV, of which a film 500 nm thick on a mirror, with no reflection at its front, absorbs 8.2. With only the radiative loss of a perfect absorber with that gap, a film's efficiency would be 8.1%. That counts only direct absorption. With so indirect a gap a real film also absorbs with a phonon's help, as silicon does, and could be far more efficient."]}, "run_times": {"this_property": ["HSE06 single point with band energies, 2 runs (3 atoms, 7×7×7 k-mesh): 5 s (bands at 1 k-point) and 12 s (bands at 3 k-points) on 16 vCPUs.", "r²SCAN single point with independent-particle optics, 2 runs (3 atoms, 432 k-points): 4 s (1 k-point for the optics, 6 empty bands) and 6 s (10 empty bands) on 4 vCPUs (AMD EPYC).", "Together these used 5.2 vCPU-minutes."]}}